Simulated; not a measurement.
{"series": "SiH2I* → SiH2* + I*, on the clean faces of conductors", "what_changes": "the face", "about": "These values are gathered from the members' own records, and the series may have further members that aren't given here. A pair of members is compared in the methods that have both. The methods disagree on it if two put it in opposite orders, each by more than any stated margin, and it's otherwise too close to tell if one is within that margin. Signs are counted likewise. A percentage is null where the mean size is within the margin. Agreement between methods doesn't show that they're right.", "quantities": [{"quantity": "the reaction's energy, in eV", "methods_and_checks": ["Plane-wave PAW DFT. rev-vdW-DF2 made the structures and vibrations, from starts that learned potentials proposed, and r²SCAN+rVV10, optB88-vdW and RPBE are single points on those structures. optB88-vdW is close kin to rev-vdW-DF2, so their agreement shows little, and RPBE has no dispersion, so it binds large fragments too weakly. A star marks what is adsorbed. Each fragment is alone in its cell on a clean face, where a film that grows is crowded and rough. Energies are electronic, with no zero-point energy unless they say so. Against 9 binding energies of H, O and small molecules on Ru, Rh and Ir, derived from measurements, the mean absolute error was 0.33 eV (29% of the mean size) in rev-vdW-DF2, 0.49 (43%) in r²SCAN+rVV10, 0.33 (29%) in optB88-vdW and 0.29 (25%) in RPBE. In rev-vdW-DF2, all of them were too strong. RPBE's error is mostly that of NH₃ and two alkanes, which it binds too weakly or not at all. In rev-vdW-DF2, 7 differences between them of over 0.2 eV (0.61 on average) were 25% off, and 100% had the right sign. So rev-vdW-DF2 missed our pass mark (0.2 eV and 25%, with differences under 50% off and 85% right in sign). Trends between faces are barely tested. No measured case had a halogen, a precursor or a large ligand, or was on Mo or a compound."], "members": [{"member": "C49-TiSi₂(021)", "rev-vdW-DF2": -0.51, "r²SCAN+rVV10": -0.63, "optB88-vdW": -0.41, "RPBE": -0.27}, {"member": "C54-TiSi₂(111)", "rev-vdW-DF2": -0.17, "r²SCAN+rVV10": -0.23, "optB88-vdW": -0.15}, {"member": "C54-TiSi₂(131)", "rev-vdW-DF2": -0.71, "r²SCAN+rVV10": -0.92, "optB88-vdW": -0.72, "RPBE": -0.81}, {"member": "CoSi(100)", "r²SCAN+rVV10": 0.15, "optB88-vdW": 0.18, "RPBE": 0.15}, {"member": "CoSi₂(110)", "rev-vdW-DF2": -0.3, "r²SCAN+rVV10": -0.53, "optB88-vdW": -0.16, "RPBE": -0.22}, {"member": "CoSi₂(111)", "rev-vdW-DF2": -0.37, "r²SCAN+rVV10": -0.56, "optB88-vdW": -0.3, "RPBE": -0.27}, {"member": "CsCl-type RuSi(110)", "r²SCAN+rVV10": -0.09, "optB88-vdW": -0.04, "RPBE": -0.06}, {"member": "Cu(111)", "rev-vdW-DF2": -0.18, "optB88-vdW": -0.14}, {"member": "HfSi(210)", "rev-vdW-DF2": -0.23, "r²SCAN+rVV10": -0.27, "optB88-vdW": -0.26, "RPBE": -0.3}, {"member": "IrSi(011)", "rev-vdW-DF2": -0.19, "r²SCAN+rVV10": -0.23, "optB88-vdW": -0.25, "RPBE": -0.24}, {"member": "MnP-type RhSi(011)", "rev-vdW-DF2": -0.07, "r²SCAN+rVV10": -0.01, "optB88-vdW": -0.09, "RPBE": 0.12}, {"member": "Mo(110)", "rev-vdW-DF2": -1.48, "r²SCAN+rVV10": -1.59, "optB88-vdW": -1.46, "RPBE": -1.2}, {"member": "Mo(321)", "rev-vdW-DF2": -2.02, "r²SCAN+rVV10": -2.22, "optB88-vdW": -1.94, "RPBE": -1.76}, {"member": "Mo₃Si(110)", "rev-vdW-DF2": -0.42, "r²SCAN+rVV10": -0.52, "optB88-vdW": -0.33, "RPBE": -0.38}, {"member": "Mo₅Si₃(110)", "rev-vdW-DF2": -0.45, "r²SCAN+rVV10": -0.43, "optB88-vdW": -0.46, "RPBE": -0.3}, {"member": "NbSi₂(10-12)", "note": "SiH2I* is 0.26 eV higher in rev-vdW-DF2 in the lowest pose found with no bond past the usual limit.", "rev-vdW-DF2": -0.51, "r²SCAN+rVV10": -0.59, "optB88-vdW": -0.49, "RPBE": -0.51}, {"member": "NiSi(010)", "rev-vdW-DF2": -0.87, "r²SCAN+rVV10": -1.07, "optB88-vdW": -0.76, "RPBE": -0.76}, {"member": "NiSi(111)", "rev-vdW-DF2": -0.55, "r²SCAN+rVV10": -0.65, "optB88-vdW": -0.51, "RPBE": -0.54}, {"member": "NiSi₂(111)", "rev-vdW-DF2": -0.14, "r²SCAN+rVV10": -0.19, "optB88-vdW": -0.07, "RPBE": -0.06}, {"member": "PtSi(011)", "rev-vdW-DF2": -0.34, "r²SCAN+rVV10": -0.45, "optB88-vdW": -0.3, "RPBE": -0.16}, {"member": "ScSi(010)", "rev-vdW-DF2": -0.73, "r²SCAN+rVV10": -0.85, "optB88-vdW": -0.74, "RPBE": -0.84}, {"member": "TaSi₂(10-12)", "note": "I* moves an atom of the slab by 1.39 Å, so it doesn't simply lie on the face as that was cut.", "rev-vdW-DF2": -0.73, "r²SCAN+rVV10": -0.75, "optB88-vdW": -0.59, "RPBE": -0.42}, {"member": "TiSi(210)", "rev-vdW-DF2": -0.07, "r²SCAN+rVV10": -0.07, "optB88-vdW": -0.05, "RPBE": 0.0}, {"member": "Ti₅Si₃(0001)", "note": "SiH2I* has no spin in r²SCAN+rVV10, which would make the slab a stronger magnet. Its energy includes rev-vdW-DF2's change with spin less the clean slab's, of -0.01 eV. SiH2I* had the program's warning on its electronic state: unconfirmed state. I* has no spin in r²SCAN+rVV10, which would make the slab a stronger magnet. Its energy includes rev-vdW-DF2's change with spin less the clean slab's, of -0.03 eV. I* had the program's warning on its electronic state: unconfirmed state. SiH2* has no spin in r²SCAN+rVV10, which would make the slab a stronger magnet. Its energy includes rev-vdW-DF2's change with spin less the clean slab's, of -0.01 eV. SiH2* had the program's warning on its electronic state: unconfirmed state.", "rev-vdW-DF2": -1.06, "r²SCAN+rVV10": -1.08, "optB88-vdW": -1.04, "RPBE": -0.86}, {"member": "ZrSi₂(021)", "note": "SiH2I* has a pose 0.24 eV lower in rev-vdW-DF2 that counts as broken, though its Si–I distance is only 3.39 Å, so its energy depends on where a bond is taken to end.", "rev-vdW-DF2": -0.81, "r²SCAN+rVV10": -0.91, "optB88-vdW": -0.7, "RPBE": -0.6}, {"member": "hexagonal MoSi₂(10-11)", "note": "SiH2I* moves an atom of the slab by 0.8 Å, so it doesn't simply lie on the face as that was cut. I* moves an atom of the slab by 0.85 Å, so it doesn't simply lie on the face as that was cut.", "rev-vdW-DF2": -0.62, "r²SCAN+rVV10": -0.68, "optB88-vdW": -0.52, "RPBE": -0.51}, {"member": "tetragonal MoSi₂(110)", "rev-vdW-DF2": -0.4, "r²SCAN+rVV10": -0.54, "optB88-vdW": -0.35, "RPBE": -0.37}, {"member": "tetragonal MoSi₂(112)", "rev-vdW-DF2": -0.49, "r²SCAN+rVV10": -0.57, "optB88-vdW": -0.42, "RPBE": -0.4}, {"member": "tetragonal WSi₂(112)", "rev-vdW-DF2": -0.56, "r²SCAN+rVV10": -0.67, "optB88-vdW": -0.48, "RPBE": -0.45}, {"member": "δ-Ni₂Si(100)", "note": "SiH2I* has a pose 0.11 eV lower in rev-vdW-DF2 that counts as broken, though its Si–I distance is only 3.35 Å, so its energy depends on where a bond is taken to end.", "rev-vdW-DF2": -0.23, "r²SCAN+rVV10": -0.22, "optB88-vdW": -0.23, "RPBE": -0.16}]}, {"quantity": "the barrier, as the rise from the reactants to the highest of them, the top and the products, in eV"}]}